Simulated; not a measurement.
{"what": "Modifying a surface, as before an etch: added HF, on AlN(0001), with OH on three in four of the top Al atoms and H₂O on the rest", "coverage": "6 HF molecules in the cell, which is 6.0 per nm², or 1/2 for each (1×1) cell of the unreconstructed face", "series": "The coverage changes, through 1, 2, 4, 6 and 8 in the cell.", "method": "Plane-wave PAW DFT in our DFT code, with a smooth cutoff centred on 570 eV, a Γ-centred 2×2 mesh, a dipole correction, and Gaussian smearing of 0.02 eV, extrapolated to zero. Slabs and gases were relaxed in r²SCAN+rVV10. RPBE, rev-vdW-DF2 and HSE06 are single points on the r²SCAN+rVV10 structures and lattice, and of those only rev-vdW-DF2 has dispersion. The cell keeps the untreated lattice, so a modified layer can be strained. Energies have no zero-point, thermal or spin–orbit terms, and none is a barrier. Each slab's energy had a search for lower electronic states, spin-polarised ones included (a lighter one in HSE06). Each gas is the lowest of a few shapes, in each functional's own lowest spin, which needn't be the measured ground state.", "starting_surface": "Al₄₈H₂₄N₄₈O₁₂, over 100.1 Å². The slab was cut from the bulk crystal, with 4 bilayers, and H on three in four of the back's N atoms, which fills its bands. The lowest 2 bilayers and those H are held. The top's arrangement is the lowest in DFT of several that annealing with the learned potential PET-MAD-S proposed. The slab is undoped, so the field of the crystal's spontaneous polarisation isn't screened by carriers. Its lowest empty level lies at its back, which narrows its gap and can take an adsorbate's electron.", "search": "Basin hopping with short anneals, on the learned potentials PET-MAD-XS and PET-MAD-S (1.6), which have no spin, tried 8,509 structures, with the added atoms on the surface, in its bonds and beneath it. From the lowest, 200 more were tried on another learned potential. The lowest structures at a neighbouring coverage (after a further search) and with other added elements were also tried here, first on a learned potential. The structure shown was missed by this coverage's own search, and found by a further search from a neighbouring coverage's lowest. The surface's own atoms could move, but none was added or lost. A structure didn't count if a molecule had come off (but for a hydride that hydrogen bonds hold), if two like added atoms had bonded, if one lay among the held atoms, or if it stood over 6 Å above the starting top. DFT calculated 28 of them and relaxed 28, with PET-MAD-S choosing the optimiser's steps. The lowest in this cell needn't be the real surface's form, nor one that it can reach.", "known_errors": "This surface's values haven't been checked against measurements. On elemental metals, r²SCAN+rVV10 overbound 14 measured adatoms by a mean 12% of their bonds (0.41 eV), and RPBE erred by 5%. Against nine measured enthalpies of reactions among main-group gases, the bare electronic energies were off by a mean 2% (0.16 eV) in r²SCAN+rVV10, 8% in RPBE, 5% in rev-vdW-DF2 and 2% in HSE06. Against four of tungsten's fluorides, which also lack spin–orbit coupling, r²SCAN+rVV10 overbound by a mean 7% (0.9 eV). Removal energies haven't been checked against measurements, and aren't etch rates. They can jump by several eV between coverages, with how well the hole heals. Of about 1,600 whose remaining atoms another calculation also reached, a fifth were over 10% lower with the rest in its lowest known form. RPBE's removal energies can be far below the others'. In one test each on Si, TiN and HfO₂, relaxing the slabs in RPBE at its own volume raised them by 1, 5 and 19% (up to 0.65 eV), which closed under a fifth of that difference. A second search, twice as hard and from another seed, ended over 0.05 eV a cell above or below the first in 3 of 78 plain overlayers, and in 33 of 76 rebuilt layers. Those 33 differed by a median 3% of the mean reaction energy (0.04 eV), and four by over 10%. On the same structures and one k-point, VASP differed from our DFT code by a mean 0.7% in both 173 reaction energies (0.01 eV) and 100 removal energies (0.03 eV). Lower structures can still have been missed. A rebuilt layer's shift of levels depends on the structure that its search ended in, which all the methods share. In 76 such layers a second search moved it by a mean 22% (0.24 eV) in r²SCAN+rVV10, and by up to 2 eV, with a change of sign. It moved 78 plain overlayers' shifts by a mean 4%, and seven of those by 0.05 to 0.5 eV.", "lowest_structure_in_r²SCAN+rVV10": "Back bonds broken in the cell: 6. Added atoms that lie beneath a neighbour, other than H on N, O or a halogen: 2. Atoms other than H, N, O, S and halogens that lie over 1.2 Å from the starting places that they best match: 2 Al (up to 3.3 Å; 2 lifted by over 1.5 Å, and at most 2.7). Still whole: 0 of the 6 HF. New bonds to the starting surface's terminal groups aren't counted, though those can take part. Formed, and still on the surface: 1 H₂O.", "reaction_energies_eV (negative is downhill)": [{"reaction": "HF(g) → HF(surface, split or whole)", "methods_on_its_sign": "they agree", "mean_from_4_to_6_in_the_cell": {"r²SCAN+rVV10": -1.59, "RPBE": -0.7, "rev-vdW-DF2": -1.3, "HSE06": -1.14}}], "taking_off_an_atom": {"about": "The energy to take one atom of the surface into the gas, alone or with ligands from within 5 Å. PET-MAD-S ranked up to 12 unlike atoms that have enough within that reach, mostly with only their own and the nearest others, and DFT relaxed what the easiest of those left behind. That had no further search, so each value is an upper bound on its reaction's energy in this cell. A lone atom was taken from a modified site. Bonds and moves are net changes, since a like atom can drop into the hole. Only these products were tried.", "from_this_surface": [{"leaves_as": "AlF₃(g)", "its_unpaired_electrons_in_r²SCAN+rVV10": 0, "energy_eV": {"RPBE": 2.68, "rev-vdW-DF2": 3.94, "HSE06": 3.74}, "methods_on_the_sign": "they agree", "bonds_cut": {"Al–O": 3, "Al–F": 1}, "its_ligands": "It had 3 of its 3 ligands already.", "atoms_tried": 3, "largest_move_of_the_rest_Å": 3.55}, {"leaves_as": "NH₃(g)", "its_unpaired_electrons_in_r²SCAN+rVV10": 0, "energy_eV": {"RPBE": 0.08, "rev-vdW-DF2": 0.73, "HSE06": 0.5}, "methods_on_the_sign": "they agree", "bonds_cut": {"Al–N": 4, "O–H": 3}, "net_bonds_gained_by_the_rest": {"Al–O": 6, "Al–F": 2}, "its_ligands": "It had none of its 3 ligands, and took 3 from other atoms.", "atoms_tried": 12, "largest_move_of_the_rest_Å": 4.92}]}, "the_modified_layer": {"about": "All in r²SCAN+rVV10, as means over each group. For the surface's own atoms, two numbers are the values before and after the modification. Bonds are judged by distance. A back bond joins two of the starting surface's atoms, other than H and terminal groups, and counts as broken once it's 25% longer or another atom has gone into it. ICOHP (more negative for a stronger covalent bond, and not a bond energy) and the bond order ICOBI come from our DFT code's own, still provisional projection, and compare only between bonds of the same elements. Bader's charges are left out where their basins are in doubt. Löwdin's depend on the projection, and show only trends.", "added_atoms": [{"atoms": "3 F, bonded to 1 Al", "height_over_those_Å": 1.52, "Bader_charge_e": -0.89, "Löwdin_charge_e": -0.54, "F–Al": {"length_Å": 1.694, "range_Å": [1.68, 1.73], "ICOHP_eV": -7.26, "ICOBI": 0.56}}, {"atoms": "2 F, bonded to 1 Al, with at least one of those over 0.6 Å above it", "height_over_those_Å": -1.17, "Bader_charge_e": -0.88, "Löwdin_charge_e": -0.56, "F–Al": {"length_Å": 1.81, "ICOHP_eV": -5.75, "ICOBI": 0.41}}, {"atoms": "1 F, bonded to 2 Al", "height_over_those_Å": 0.92, "Bader_charge_e": -0.9, "Löwdin_charge_e": -0.51, "F–Al": {"length_Å": 1.883, "range_Å": [1.83, 1.94], "ICOHP_eV": -4.62, "ICOBI": 0.34}}, {"atoms": "6 H, bonded to 1 N", "height_over_those_Å": 0.52, "Bader_charge_e": 0.39, "Löwdin_charge_e": 0.29, "H–N": {"length_Å": 1.021, "ICOHP_eV": -9.39, "ICOBI": 0.82}}], "lowest_and_highest_added_atom_over_the_starting_top_Å": [-2.5, 1.59], "mean_distance_to_the_nearest_like_added_atom_Å": {"H": 1.82, "F": 2.75}, "the_surface's_atoms": [{"atoms": "2 Al, bonded to 1 F of the added atoms", "rise_Å": -0.01, "Bader_charge_e": [2.52, 2.53], "change_of_Löwdin_charge_e": 0.07, "back_bonds_an_atom": {"before": 3.0, "kept": 3.0}, "kept_back_bonds": {"to": "N", "length_Å": [1.9, 1.883], "ICOHP_eV": [-5.54, -5.59], "ICOBI": [0.596, 0.59]}}, {"atoms": "1 lifted Al, bonded to 2 F of the added atoms", "rise_Å": 2.62, "Bader_charge_e": [2.52, 2.62], "change_of_Löwdin_charge_e": 0.23, "back_bonds_an_atom": {"before": 3.0, "kept": 0.0, "broken": 3.0}}, {"atoms": "1 lifted Al, bonded to 3 F of the added atoms", "rise_Å": 2.69, "Bader_charge_e": [2.52, 2.63], "change_of_Löwdin_charge_e": 0.27, "back_bonds_an_atom": {"before": 3.0, "kept": 0.0, "broken": 3.0}}, {"atoms": "6 N, bonded to 1 H of the added atoms", "rise_Å": -0.02, "Bader_charge_e": [-2.49, -2.07], "change_of_Löwdin_charge_e": 0.09, "back_bonds_an_atom": {"before": 4.0, "kept": 3.0, "broken": 1.0}, "kept_back_bonds": {"to": "Al", "length_Å": [1.883, 1.882], "ICOHP_eV": [-5.74, -5.59], "ICOBI": [0.614, 0.579]}}], "broken_back_bonds_in_the_cell": 6, "held_by_hydrogen_bonds_alone": {"H₂O": 1}}, "levels_eV": {"about": "The edges are the highest filled and lowest empty levels on the mesh, from the vacuum over the top face. The whole slab's are often states of its untreated back, so the upper half's take only levels with a third or more of their weight above about the starting slab's middle, and can jump by 1 eV or more as a level crosses that share. They are a thin slab's, which may be surface states, and aren't the bulk's ionisation energy or electron affinity.", "edges": {"r²SCAN+rVV10": {"before": {"whole_slab": [-6.9, -3.38], "upper_half": [-6.9, -1.67]}, "after": {"whole_slab": [-7.98, -4.66], "upper_half": [-7.98, -2.78]}}, "HSE06": {"before": {"whole_slab": [-7.54, -3.5], "upper_half": [-7.54, -1.61]}, "after": {"whole_slab": [-8.85, -4.82], "upper_half": [-8.85, "none near the gap"]}}}, "rise_of_the_vacuum_level_over_the_held_atoms'_potential": {"RPBE": 1.24, "rev-vdW-DF2": 1.24, "HSE06": 1.31}}, "other_structures": {"others_that_r²SCAN+rVV10_relaxed_to_within_0.01_to_0.2_eV_a_cell": 1, "some_with_other_sites_or_bonds (which needn't be the next lowest)": [{"r²SCAN+rVV10_energy_above_this_one_eV_a_cell": 0.9, "added_atoms": "5 F bonded to 1 Al; 3 H bonded to 1 N; 3 H bonded to 1 O; 1 F bonded to 1 Al, with at least one of those over 0.6 Å above it. Broken bonds of the surface's own: 3."}, {"r²SCAN+rVV10_energy_above_this_one_eV_a_cell": 1.46, "added_atoms": "5 F bonded to 1 Al; 4 H bonded to 1 O; 2 H bonded to 1 N; 1 F bonded to 1 Al, with at least one of those over 0.6 Å above it. Broken bonds of the surface's own: 3."}, {"r²SCAN+rVV10_energy_above_this_one_eV_a_cell": 2.83, "added_atoms": "6 F bonded to 1 Al; 6 H bonded to 1 O. Broken bonds of the surface's own: 0."}]}, "structure": {"about": "Relaxed in r²SCAN+rVV10, in Cartesian Å, and without its 57 deepest atoms.", "cell": [[10.752, 0.0, 0.0], [-5.376, 9.311, 0.0], [0.0, 0.0, 31.0]], "added": ["F -0.58 3.30 14.95", "F -2.70 4.69 14.63", "F 1.91 3.06 12.77", "F 4.44 1.49 12.74", "F -1.08 2.02 12.61", "F -3.33 6.19 12.48", "H 0.15 1.58 10.98", "H 9.32 0.66 10.98", "H 6.66 5.28 10.98", "H -4.10 7.12 10.97", "H 9.32 2.48 10.88", "H -2.52 6.19 10.87"], "others": ["H 8.68 1.30 15.32", "H -0.32 5.02 15.11", "O 5.46 6.39 14.99", "H -3.82 6.95 14.95", "O -0.37 5.97 14.82", "O -2.91 7.33 14.72", "H 5.49 5.47 14.71", "O 8.09 1.76 14.70", "H 5.02 6.82 14.22", "H 0.39 6.07 14.21", "H -3.12 8.10 14.14", "H 7.70 1.09 14.08", "Al -1.81 3.22 13.74", "Al -1.98 6.06 13.68", "H -0.66 8.19 13.37", "H 2.54 5.92 13.33", "H 1.75 0.88 13.32", "H 4.02 3.77 13.26", "H 1.97 8.41 13.24", "H 6.50 3.51 13.22", "H 5.21 8.51 13.15", "O 1.67 0.02 12.91", "O 1.70 9.28 12.90", "O 4.54 7.84 12.89", "O 1.78 6.32 12.89", "O 4.57 4.46 12.87", "O -1.05 7.52 12.79", "O 7.28 3.13 12.77", "O -1.21 4.68 12.74", "Al 1.84 0.02 11.17", "Al 4.44 7.72 11.17", "Al 1.73 9.30 11.16", "Al 1.79 6.21 11.14", "Al 4.43 4.61 11.14", "Al 1.84 3.14 11.09", "Al 4.47 1.55 11.06", "Al -0.87 4.66 11.06", "Al -0.87 7.78 11.04", "Al 7.13 3.07 11.03", "N 3.58 6.18 10.51", "N 0.91 4.65 10.48", "N 0.90 7.75 10.47", "N -1.79 9.30 10.46", "N 3.49 9.21 10.46", "N -4.54 7.89 10.46", "N 1.02 1.57 10.46", "N 6.26 1.52 10.45", "N 3.59 3.09 10.43", "N 6.18 4.56 10.43", "N -1.64 6.22 10.35", "N 8.87 3.23 10.35", "Al 3.59 6.20 8.61", "Al 0.90 7.76 8.59", "Al 0.90 4.66 8.58", "Al -4.48 7.76 8.58", "Al 3.58 9.31 8.58", "Al -1.80 9.31 8.58", "Al 0.89 1.55 8.58", "Al 6.27 1.54 8.57", "Al 3.58 3.10 8.57", "Al 6.26 4.67 8.56", "Al -1.78 6.21 8.51", "Al 8.96 3.10 8.51", "N 4.48 7.76 7.97", "N 1.80 6.21 7.96", "N 9.86 1.54 7.96", "N 7.16 6.21 7.96", "N 1.79 0.00 7.96", "N 4.48 1.55 7.95", "N 1.79 3.10 7.95", "N 1.79 9.31 7.95", "N 4.48 4.66 7.95", "N 7.15 3.11 7.94", "N -0.88 7.77 7.94", "N -0.88 4.66 7.93"]}, "run_times": ["r²SCAN+rVV10 relaxation of the starting surface in our DFT code, with other functionals' single points (132 atoms): 369 s on 16 vCPUs (AMD EPYC).", "r²SCAN+rVV10 relaxations of a gas in our DFT code, with other functionals' single points, 3 runs (2 to 4 atoms): 56 to 1,851 s each on 8 vCPUs (AMD EPYC).", "r²SCAN+rVV10 relaxations with the treatment undone, in our DFT code (132 atoms): 162 s on 16 vCPUs (AMD EPYC 9755).", "HSE06 single points in our DFT code, from r²SCAN+rVV10's states, 2 runs (132 to 144 atoms): 39 to 86 s each on one H100.", "basin hopping on the learned potentials PET-MAD-XS and PET-MAD-S (1.6), 5 runs (144 atoms): 3,297 to 4,330 s each on 16 vCPUs (AMD EPYC, Intel Xeon).", "random changes to structures, with no calculation: 10 s on 4 vCPUs (Intel Xeon).", "relaxations with a learned potential, and not DFT, 3 runs (144 atoms): 4 to 43 s each on one shared H100.", "r²SCAN+rVV10 relaxations of a coverage's candidates in our DFT code, with other functionals' single points, 3 runs (144 atoms): 650 to 4,403 s each on 16 vCPUs (AMD EPYC, AMD EPYC 9755, Intel Xeon).", "r²SCAN+rVV10 relaxations of the surfaces that products leave behind, in our DFT code, with other functionals' single points (140 atoms): 1,999 s on 16 vCPUs (AMD EPYC 9755)."]}